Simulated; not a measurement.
{"formula": "Ag2HgAuCl6", "space_group": "P1", "property": "effective masses", "method": {"name": "r²SCAN+rVV10 without spin–orbit coupling or phonons, as the bare bands' conductivity masses, averaged over each edge's carriers at 300 K", "program": "The DFT code and BoltzTraP2 26.3.1"}, "notes": ["A carrier's mass is the harmonic mean over directions.", "The distance to the next band is the least at one k-point, among the states within 0.1 eV of the edge.", "Spin–orbit coupling on its heavy atoms can change the masses markedly.", "The moments are held in their order, which a real crystal may have lost at 300 K. Another order, even of nearly the same energy, can halve or double a heavy mass.", "Values are capped at 50 mₑ. A heavier mass is only rough, and the interpolation's noise can make it far too light.", "The remaining notes are on the crystal's structure and ground state.", "Without a U, the gap in r²SCAN+rVV10 of a compound with moments on an open d shell can be several times too narrow.", "r²SCAN+rVV10 can choose the wrong magnetic order, or give one to a crystal that really has none."], "caution": "Some of these results are doubtful; see the notes after them.", "structure": {"cell": {"a": 6.549, "b": 7.064, "c": 6.699, "alpha": 67.87, "beta": 65.59, "gamma": 63.61}, "sites": [["Ag", "1a", 0, 0, 0], ["Ag", "1a", 0.4532, 0.5081, 0.5419], ["Hg", "1a", 0.157, 0.4232, 0.2015], ["Au", "1a", 0.6502, 0.9389, 0.6941], ["Cl", "1a", 0.0247, 0.7131, 0.7851], ["Cl", "1a", 0.2693, 0.184, 0.6177], ["Cl", "1a", 0.3677, 0.6582, 0.1336], ["Cl", "1a", 0.5846, 0.1817, 0.9141], ["Cl", "1a", 0.7224, 0.7291, 0.4421], ["Cl", "1a", 0.9057, 0.2276, 0.277]], "relaxed_in": "r²SCAN+rVV10", "starting_structure": "a calculated one from the Alexandria database"}, "values": {"electron_mass_mₑ": 13, "electron_masses_by_direction_mₑ": {"at 9° from [011]": 5.3, "at 12° from [01−1]": 28, "at 10° from the normal to the bc plane": "over 50"}, "electron_density_of_states_mass_mₑ": 10, "effective_density_of_conduction_states_at_300_K_per_cm3": 8e+20, "distance_to_the_next_conduction_band_of_its_spin_eV": 0.73, "hole_mass_mₑ": 10, "hole_masses_by_direction_mₑ": {"at 2° from [011]": 4.5, "at 22° from [1−10]": 17, "at 23° from [11−1]": "over 50"}, "hole_density_of_states_mass_mₑ": 13, "effective_density_of_valence_states_at_300_K_per_cm3": 1.2e+21, "distance_to_the_next_valence_band_of_its_spin_eV": 0.31}, "ground_state": {"method": "r²SCAN+rVV10", "program": "dft", "energy_above_hull_meV_per_atom": 59, "magnetic_order": "antiferromagnetic"}, "notes_on_the_results": {"notes": ["Electrons: 5.26 mₑ at 9° from [011], 28.4 at 12° from [01−1] and 130 at 10° from the normal to the bc plane, with a harmonic mean of 12.9. Their density-of-states mass, with all bands and valleys, is 10.1 mₑ. At the edge's own wavevector, the next band of its spin lies 1.90 eV higher. Among the states within 0.1 eV of the edge, that vertical distance falls to about 0.73 eV.", "Holes: 4.53 mₑ at 2° from [011], 16.6 at 22° from [1−10] and 70 at 23° from [11−1], with a harmonic mean of 10.2. Their density-of-states mass, with all bands and valleys, is 12.8 mₑ. At the edge's own wavevector, the next band of its spin lies 0.38 eV lower. Among the states within 0.1 eV of the edge, that vertical distance falls to about 0.31 eV.", "The gap of these bands, 0.64 eV, is well under HSE06's, 1.52, so their edges may be other states than the real ones, or have other shapes.", "The magnetic cell is twice as large as the crystal's primitive cell. That folds the bands, so the next band can be the same one, brought from another wavevector.", "The remaining notes are on the crystal's structure and ground state.", "The crystal's relaxation moved far from the starting structure."], "on_the_method": {"known_error": "We have no test on magnets or on bands as narrow as its electrons' and holes', whose masses depend strongly on the functional, and whose real carriers often hop as small polarons."}}, "run_times": {"this_property": ["r²SCAN+rVV10 single point with band energies, 5 runs (20 atoms, 90 k-points, spin-polarised): from 32 s (bands at 2 k-points) to 5.5 min (bands at 320 k-points) on 16 vCPUs (Intel Xeon), summing to 15 min.", "BoltzTraP2, band interpolation and Boltzmann transport (20 atoms, 8 bands, 319 irreducible k-points): 6 s on 4 vCPUs (Intel Xeon).", "Together these used 3.9 vCPU-hours."]}}